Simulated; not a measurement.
{"formula": "SrGa3Al4", "space_group": "P4/mmm", "property": "electric field gradients and quadrupole couplings", "method": {"name": "r²SCAN", "program": "dft", "known_error": "In our tests on 74 crystals, 83 quadrupole couplings of various elements lay typically 10% from the measured ones, and within 25% four times in five, though small ones can be far off."}, "notes": ["The gradients are for atoms at rest. Vzz is the tensor's principal value of largest size. A coupling is the size of eQVzz/h, for the isotope's tabulated quadrupole moment Q (Stone, IAEA, INDC(NDS)-0833, 2021). A site's number counts its element's sites in the structure's order."], "caution": "Some of these results are doubtful; see the notes after them.", "structure": {"cell": {"a": 4.496, "c": 7.976}, "sites": [["Sr", "1a", 0, 0, 0], ["Ga", "1b", 0, 0, 0.5], ["Ga", "2h", 0.5, 0.5, 0.1586], ["Al", "4i", 0, 0.5, 0.3276]], "relaxed_in": "r²SCAN", "starting_structure": "a calculated one from the Alexandria database"}, "values": {"sites": {"Sr": {"Vzz_1e21_V_per_m2": 1.28, "asymmetry": 0.0, "isotope": "87Sr", "quadrupole_coupling_size_MHz": 9.46, "highest_NQR_line_MHz": 1.58}, "Ga1": {"Vzz_1e21_V_per_m2": -1.91, "asymmetry": 0.0, "isotope": "69Ga", "quadrupole_coupling_size_MHz": 7.91, "highest_NQR_line_MHz": 3.96}, "Ga2": {"Vzz_1e21_V_per_m2": 0.1, "asymmetry": 0.0, "isotope": "69Ga", "quadrupole_coupling_size_MHz": 0.393, "highest_NQR_line_MHz": 0.197}, "Al": {"Vzz_1e21_V_per_m2": -1.46, "asymmetry": 0.36, "Vzz_axis": "along c (towards a neighbouring Al)", "isotope": "27Al", "quadrupole_coupling_size_MHz": 5.19, "highest_NQR_line_MHz": 1.52}}}, "ground_state": {"method": "r²SCAN", "program": "dft", "energy_above_hull_meV_per_atom": 46, "magnetic_order": "none"}, "notes_on_the_results": {"notes": ["By Löwdin's projections, Al's p orbital along the axis of Vzz holds 0.69 electrons, and the two across it 0.60 each on average. These counts move charge from anions to cations, so they compare only between sites with like neighbours, and to about 0.03 electron. In our tests an imbalance of under 0.2 electron followed the gradient poorly.", "At Sr, Ga1 and Ga2, a coarser mesh of k-points may change the gradient by up to a quarter, or by 0.04 × 10²¹ V/m² where it is small."]}, "run_times": {"this_property": ["r²SCAN single point with electric field gradients (8 atoms, 2,366 k-points): 9 s on 16 vCPUs (AMD EPYC).", "r²SCAN single point with electric field gradients (8 atoms, 1,152 k-points): 22 s on 4 vCPUs (AMD EPYC).", "r²SCAN single point (8 atoms, 512 k-points): 15 s on 4 vCPUs (AMD EPYC).", "Together these used 4.9 vCPU-minutes."]}}